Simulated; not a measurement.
{"formula": "Sr2P2S6", "space_group": "P2_1/c", "property": "Seebeck coefficient against doping and temperature", "of": {"carriers": "holes"}, "method": {"name": "Boltzmann equation at a constant relaxation time, on r²SCAN's bands with spin–orbit coupling", "program": "The DFT code and BoltzTraP2 26.3.1", "known_error": "In our only tests with gaps over 1 eV in r²SCAN, on three oxides and TiCoSb, whose gaps reach 2.2 eV, it fell short of all 14 measured coefficients, typically by a third. Our checks add no k-points between the lines that a note describes, so a value can occasionally be off by several times what they show, above all where many bands cross near an edge, as in a supercell."}, "notes": ["Each mass is that of one parabolic band with as many holes and the same conductivity or Seebeck coefficient.", "The values without an axis are for grains of all orientations side by side. In so low a symmetry the axes are the conductivity's principal ones, which are found anew at each doping and temperature.", "While one sign of carrier conducts, the coefficient depends on how the relaxation time changes with energy, and not on its length. The second set of values has scattering in proportion to the density of states, which in doped crystals missed measurements by more, nearly always falling short, and sometimes had the wrong sign.", "The highest power factor is sought among the dopings of 10¹⁷ to 10²¹ per cm³ that give the coefficient the carriers' own sign, and leave the Fermi level within 0.5 eV of the gap.", "Doping only moves the Fermi level in the static crystal's bands, which is crude at 10²¹ per cm³. Phonon drag and polarons are left out, and whether the crystal can be so doped or so heated isn't calculated.", "The remaining notes are on the crystal's structure and ground state.", "The gap in r²SCAN is typically 20 to 30% too narrow, by our tests."], "values": {"net_doping_per_cm3": [1e+18, 1e+19, 1e+20, 1e+21], "seebeck_coefficient_microvolt_per_K": {"300 K": [666, 468, 272, 93], "600 K": [735, 537, 339, 145], "900 K": [772, 574, 376, 179]}, "seebeck_coefficient_with_scattering_by_density_of_states_microvolt_per_K": {"300 K": [606, 409, 222, 58], "600 K": [692, 494, 297, 106], "900 K": [735, 537, 338, 143]}, "seebeck_coefficient_by_axis_microvolt_per_K": {"best conducting": {"300 K": [666, 467, 271, 84], "600 K": [726, 527, 329, 133], "900 K": [760, 561, 363, 165]}, "second": {"300 K": [670, 472, 278, 112], "600 K": [751, 552, 355, 162], "900 K": [788, 590, 392, 194]}, "third": {"300 K": [664, 466, 270, 92], "600 K": [738, 540, 342, 152], "900 K": [782, 584, 386, 192]}}, "conductivity_over_relaxation_time_1e18_per_ohm_m_s": {"300 K": [0.012, 0.12, 1.2, 9.7], "600 K": [0.0087, 0.087, 0.86, 7.3], "900 K": [0.0065, 0.064, 0.64, 5.6]}, "conductivity_over_relaxation_time_by_axis_1e18_per_ohm_m_s": {"best conducting": {"300 K": [0.02, 0.2, 1.9, 16], "600 K": [0.014, 0.14, 1.4, 11], "900 K": [0.0098, 0.098, 0.97, 8.3]}, "second": {"300 K": [0.0088, 0.088, 0.86, 7.6], "600 K": [0.0071, 0.071, 0.7, 6.3], "900 K": [0.0056, 0.056, 0.56, 5.1]}, "third": {"300 K": [0.007, 0.069, 0.68, 5.5], "600 K": [0.0051, 0.051, 0.5, 4.3], "900 K": [0.0039, 0.039, 0.38, 3.4]}}, "fermi_level_below_the_valence_band_top_eV": {"300 K": [-0.13, -0.07, -0.01, 0.08], "600 K": [-0.33, -0.21, -0.09, 0.05], "900 K": [-0.55, -0.37, -0.19, 0.0]}, "conductivity_mass_in_electron_masses": {"300 K": [2.4, 2.4, 2.4, 2.9], "600 K": [3.2, 3.2, 3.3, 3.8], "900 K": [4.4, 4.4, 4.4, 5.0]}, "seebeck_mass_in_electron_masses": {"300 K": [3.8, 3.8, 3.8, 3.3], "600 K": [3.2, 3.2, 3.2, 2.9], "900 K": [2.9, 2.9, 2.9, 2.7]}, "highest_power_factor_over_relaxation_time_1e10_W_per_m_K2_s": {"300 K": 11, "600 K": 16, "900 K": 18}, "doping_at_that_power_factor_per_cm3": {"300 K": 4e+20, "600 K": 6e+20, "900 K": 9e+20}, "seebeck_coefficient_at_that_power_factor_microvolt_per_K": {"300 K": 169, "600 K": 186, "900 K": 192}, "gap_of_these_bands_eV": 3.55}, "structure": {"cell": {"a": 6.717, "b": 7.632, "c": 11.436, "beta": 124.27}, "sites": [["Sr", "4e", 0.2092, 0.1132, 0.2493], ["P", "4e", 0.1285, 0.6071, 0.0655], ["S", "4e", 0.0894, 0.2025, 0.9415], ["S", "4e", 0.2794, 0.688, 0.9633], ["S", "4e", 0.3602, 0.5037, 0.2589]], "relaxed_in": "r²SCAN", "starting_structure": "a calculated one from the Materials Project"}, "ground_state": {"method": "r²SCAN", "program": "dft", "energy_above_hull_meV_per_atom": 0, "magnetic_order": "none"}, "notes_on_the_results": {"notes": ["The bands have a gap of 3.55 eV, against a gap of 3.55 eV without spin–orbit coupling.", "Within 0.3 eV of their top, the valence bands have maxima at the zone-boundary point k = (0.5, 0, 0) (one valley), at the zone-boundary point k = (0.5, 0, −0.5) (one valley, 0.04 eV lower), at a point near k = (0.45, 0.25, −0.68) (4 valleys, 0.26 eV lower) and at the zone-boundary point k = (0.5, 0.5, 0) (one valley, 0.29 eV lower). Here k is in the reciprocal axes of the conventional cell. Valleys with a barrier of under 15 meV between them count as one. Where two bands cross, the interpolation can make the crossing look like a valley.", "The sums count the calculated bands' states within 1.2 eV of the band edges, with BoltzTraP2's limit on the Fermi function's argument (fd._FD_XMAX) set to 60. For the second set, our script finds the mean squared velocity at each energy in bins of 0.005 meV, on up to eight randomly shifted k-meshes.", "BoltzTraP2 interpolated the bands from 399 k-points that symmetry leaves distinct, and misses further points near the edges by about 1 meV. The crystal's lattice planes lie up to 9.5 Å apart, so each k-point near a band edge was put on a line of 12 across the zone, at right angles to those planes. As a check, the sums were repeated with lines of half as many, and with a Fourier series that is smoother from one line to the next, each time with other random shifts. That changes the given tables of Seebeck coefficients and conductivities by 4% or less, with a coefficient's size taken as at least 86 μV/K and at most 500."]}, "run_times": {"this_property": ["r²SCAN+SOC single point with band energies, 4 runs (20 atoms, 24 k-points): from 64 s (bands at 32 k-points) to 3.5 min (bands at 134 k-points) on 16 vCPUs, summing to 7.0 min.", "r²SCAN+SOC single point with band energies (20 atoms, 24 k-points, bands at 8 k-points): 26 s on 4 vCPUs (AMD EPYC).", "BoltzTraP2, band interpolation and Boltzmann transport, 3 runs (20 atoms, 23 bands): from 23 s (219 irreducible k-points) to 25 s (399 irreducible k-points) on 4 vCPUs (AMD EPYC), summing to 71 s.", "BoltzTraP2, band interpolation and search for valleys (20 atoms, 23 bands, 138 irreducible k-points): 3 s on 4 vCPUs (AMD EPYC).", "Together these used 2.0 vCPU-hours."]}}